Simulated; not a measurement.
{"formula": "BeCN2", "space_group": "I-4m2", "property": "point defect", "of": {"defect": "interstitial N"}, "method": {"name": "HSE06 supercell at one k-point, with the atoms held where r²SCAN left them after a search in PBEsol, and corrected for its size", "program": "VASP 6.6.1, with our DFT code for the band gap and the permittivities, and pydefect 0.10.1 for the correction", "known_error": "This sort of defect wasn't checked systematically, but donors' levels deeper than 0.1 eV were 0.3 eV from measured ones on average, and anion vacancies' 0.5 eV; it binds localised holes less deeply than our study in r²SCAN, by up to 2 eV in the widest gaps."}, "notes": ["Charges from +1 to −3 were calculated, in a supercell of 80 atoms whose images lie 9.5 Å apart. There, at one mean-value k-point, away from Γ, VASP relaxed 16 defect structures with PBEsol, and then, with r²SCAN, the best at each charge that the defect held. A relaxation stops, often at its first step in the second functional, once it is predicted to gain under 4 meV more in the first or 8 meV in the second, and that gain is counted. One that runs out of steps may have up to 50 meV left. The size correction (after Kumagai and Oba) uses a static permittivity of 4.4 to 10.4 by axis.", "VASP then ran HSE06 on six of the defect's structures and on the perfect cell, with the atoms held. Those are the states that were stable in r²SCAN or might become so, and the hybrid hasn't tested any other charge. The valence-band top is the perfect cell's highest level, moved by r²SCAN's step from its k-point to the true top, and the gap of 5.0 eV is HSE06's by our DFT code.", "Each charge's spin was chosen at a k-point that splits degenerate levels, and in PBEsol unless another came close there, so a higher one may be the true one. Only its likeliest places were calculated, so a lower one may have been missed. Only the nearest neighbours are listed, so longer bonds may be left out.", "The remaining notes are on the crystal's structure and ground state.", "The gap in r²SCAN is typically 20 to 30% too narrow, by our tests."], "caution": "Some of these results are doubtful; see the notes after them.", "values": {"host_band_gap_eV": 5.01, "stable_charges": [1, 0, -1, -2, -3], "transition_levels": [{"charges": "+1/0", "above_valence_band_eV": 1.21, "below_conduction_band_eV": 3.8}, {"charges": "0/-1", "above_valence_band_eV": 2.17, "below_conduction_band_eV": 2.83}, {"charges": "-1/-2", "above_valence_band_eV": 2.44, "below_conduction_band_eV": 2.57}, {"charges": "-2/-3", "above_valence_band_eV": 3.95, "below_conduction_band_eV": 1.06}]}, "structure": {"cell": {"a": 2.97, "c": 8.571}, "sites": [["Be", "2a", 0, 0, 0], ["C", "2c", 0, 0.5, 0.25], ["N", "4f", 0, 0.5, 0.1076]], "relaxed_in": "r²SCAN", "starting_structure": "a calculated one from the Alexandria database"}, "ground_state": {"method": "r²SCAN", "program": "our DFT code", "energy_above_hull_meV_per_atom": 57, "magnetic_order": "none"}, "notes_on_the_results": {"notes": ["As the Fermi level rises through the gap, the defect's charge goes from +1 to 0, then −1, then −2, then −3. (+1/0) lies 1.21 eV above the valence-band top and 3.80 eV below the conduction-band bottom. (0/−1) lies 2.17 eV above the valence-band top and 2.83 eV below the conduction-band bottom. (−1/−2) lies 2.44 eV above the valence-band top and 2.57 eV below the conduction-band bottom. (−2/−3) lies 3.95 eV above the valence-band top and 1.06 eV below the conduction-band bottom.", "Counting from the valence-band top, the study from r²SCAN's energies, in the same gap, has (+1/0) at 1.07 eV; (0/−1) at 1.87 eV; (−1/−2) unsettled at 2.32 eV; (−2/−3) at 4.36 eV. That study's energy at a charge of −2 isn't plain r²SCAN's, whose self-interaction tends to spread a carrier. The trapped hole's energy is taken from its orbital, as calculated in the same structure without that carrier.", "At a charge of −3, it has 2 C at 1.38 to 1.42 Å and 1 Be at 1.64 Å, and one Be atom has moved 0.8 Å towards it. At a charge of −2, with one unpaired electron and 74% of the atoms' spin on two N, it has 2 C at 1.40 Å and 1 Be at 1.72 Å, and one Be atom has moved 0.7 Å towards it. At a charge of −1, it has 2 C at 1.37 Å. At a charge of 0, with one unpaired electron and 69% of the atoms' spin on one N, it has 2 C at 1.36 to 1.43 Å and 1 N at 1.64 Å. At a charge of +1, it has 2 N at 1.47 to 1.55 Å and 1 C at 1.55 Å, and one N atom has moved 0.8 Å off its site.", "At a charge of +1, HSE06 leaves a force of 0.8 eV/Å, net of any in the perfect cell, on an atom, so that state might gain up to some tenths of an eV by relaxing. With self-interaction taken out, the study in r²SCAN traps a hole 4.36 eV from the valence-band top, at a charge of −2. Methods can differ by half an eV or more on such a carrier, even on one structure.", "In the study in r²SCAN, the last electron at a charge of −3 is bound hardly more deeply, if at all, than one that traps itself in the perfect crystal, which gains perhaps 0.74 eV with its self-interaction avoided. So it may belong or pass to the host, and that charge may not be stable. HSE06 often makes so wide a gap too narrow, by a few tenths of an eV or, in the widest, by over 2 eV, so levels may lie further from one edge or both than is given, and one just inside the true gap may be missed.", "The remaining notes are on the crystal's structure and ground state.", "The crystal lies 57 meV per atom above another structure of this formula, one from our own calculations in space group Cmc2_1."]}, "run_times": {"this_property": ["Our DFT code, r²SCAN single point (4 atoms, 243 k-points): 4 s on 4 vCPUs (AMD EPYC).", "Our DFT code, HSE06 single point with band energies (4 atoms, 147 k-points, bands at 4 k-points): 41 s on 16 vCPUs (AMD EPYC).", "Our DFT code, r²SCAN single point with band energies (4 atoms, 512 k-points, bands at 4 k-points): 4 s on 4 vCPUs (AMD EPYC).", "Our DFT code, r²SCAN DFPT Γ-point phonons, permittivity and Born charges with their ground state (4 atoms, 243 k-points, further k-points of its own for the field's response): 11 s on 4 vCPUs (AMD EPYC).", "pydefect, finite-size charge corrections, 29 runs: 2 to 9 s each on 4 vCPUs, summing to 2.4 min.", "Its runs, timed or not, include those on the perfect crystal, and the semilocal search for the defect's structures."]}}